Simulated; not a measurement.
{"conductor": "Ru (hcp)", "grain_boundary": "asymmetric 72° boundary (13 -9 -4 1)/(-12 5 7 9)", "series": ["Asymmetric high-angle grain boundaries in Ru (hcp)"], "method_of_the_energies": "Plane-wave PAW DFT in our DFT code, at 0 K, without vibrations or spin–orbit coupling. The periodic cell has 318 atoms, and two boundaries about 16 Å apart, which an inversion makes alike. r²SCAN relaxed its atoms (to 0.015 eV/Å, on a coarser mesh, and without the program's test for saddles) and its third vector. The energies are single points on a mesh of 16 k-points in the whole zone, in a single layer along the normal, with a Gaussian smearing of 0.15 eV extrapolated to none, and with the search for lower electronic states on. Those in PBEsol and RPBE are on r²SCAN's structures, scaled evenly to each method's own bulk volume. The plane waves fade out smoothly around 450 eV in r²SCAN, 450 eV in PBEsol and 450 eV in RPBE. The boundary's energy is the excess over the perfect crystal, strained as each grain is, on the same k-points in the plane, so that much of their error cancels.", "method_of_the_resistance": "Landauer transmission at zero bias between two semi-infinite perfect crystals, from plane-wave PAW DFT in our DFT code, in r²SCAN, PBEsol and LAK (the meta-GGA of Lebeda, Aschebrock and Kümmel), all on one structure. The junction's potential comes from a slab of 455 atoms, with about 15 Å or more of each crystal, k-points that span 38 Å or more, a Gaussian smearing of 0.1 eV and no search for lower electronic states. Each crystal's potential comes from a bulk run of its own. The plane waves fade out smoothly around 450 eV in r²SCAN, 360 eV in PBEsol and 570 eV in LAK. The conductance per area, G, is averaged over the electrons' energies at 300 K, with the atoms at rest, and is summed over 38 inequivalent k-points in r²SCAN, on a fixed mesh of 12×6. With G₁ and G₂ the perfect crystals' ballistic conductances, the specific resistance is 1/G − (1/G₁ + 1/G₂)/2, a formula that takes the arriving electrons' directions to be randomised. 1 fΩ m² is 10⁻¹⁵ Ω m². The junction is one boundary of the periodic cell, cut midway to the next on each side, and not relaxed again. The program's second, refined self-consistent run was left out.", "structure_found_by": "Learned potentials only proposed the structures. 2 independent searches, and one more from their best, made 1,555 trials on the learned NEP89 and PET-MAD-XS, many with annealing, that varied the grains' slide and the boundary's number of atoms. The learned PET-MAD ranked the best. r²SCAN relaxed 5 candidates, and this is the lowest that ended soundly, as the relaxation's mesh ranked them. No larger repeat was tried, and the search kept the boundary to a layer about 10 Å thick.", "tests": "These tests began from our usual meshes, which have a single layer of k-points along the normal. We tested one randomly drawn high-angle boundary in each of nine conductors, in r²SCAN. Grains about 1.7 times as thick changed the energy by at most 3%. Outside MoSi2, they changed the resistance by 4% in Cu and by under 2% in the rest. In six, 18 Å of each crystal in place of 11, and a finer sum over k-points, each changed the resistance by under 1%. MoSi2's changed by 7% with a longer slab and by 2% with a finer sum. Searches twice as long, from other seeds, changed the energy by at most 1.9% for eight boundaries in elemental metals and eight in compounds, but two of their resistances by 5 and 9%. For one boundary each in CoAl, RhAl, IrAl, NiSi and NiSi2, 22 Å of each crystal in place of 15 changed the resistance by at most 0.4%, though a crystal's potential had strayed by up to 0.5 eV. On 15 ordered grain boundaries in 11 conductors, 25 Å of each crystal in the slab changed the resistance by at most 0.5%. As a second code, SIESTA with TBtrans repeated 21 of our smaller general boundaries and faults in PBEsol, on the same structures and by the same formula. Of those, 9 had guests, and all were drawn at random. Our DFT code's whole resistance differed from SIESTA's by a median 0.9%, and by at most 19%.", "lab_check": "This method missed its lab check. As a share of what measured polycrystals show for each boundary crossed, which is itself uncertain by up to twofold, the median resistance of three to five clean general boundaries was about 110% in Al, 30% in Cu and 30% in Ni. Against less certain measurements it was about 110% in Ag, 50% in Au and 90% in Mo. In Zn the search gave too few boundaries to compare. Earlier studies by this method missed too, as real boundaries in bulk metals resisted more than the calculated ones. These energies haven't been compared with measurements.", "geometry": {"chosen": "At random, from the boundaries with unlike planes on the two sides that fit a small periodic cell, are turned by over 15° and lie over 10° from a symmetric one. It stands for a general boundary, but isn't a draw from a real film's.", "lower grain": {"plane": "(13 -9 -4 1)", "along_x": "[-1 -4 5 -3]"}, "upper grain": {"plane": "(-12 5 7 9)", "along_x": "[-1 -4 5 -3]"}, "disorientation_deg": 72, "that_smallest_equivalent_rotation's_axis_from_the_boundary's_normal_deg": 25, "largest_strain_of_either_grain_in_the_plane_percent": 0.14, "r²SCAN_lattice_constants_A": [2.704, 2.704, 4.262]}, "energy_J_m2": {"r²SCAN": 2.11, "PBEsol": 2.23, "RPBE": 1.92}, "resistance": {"r²SCAN": {"specific_resistance_fOhm_m2": 0.78, "conductance_per_fOhm_m2": 0.7006, "perfect_crystal's_ballistic_conductance_per_fOhm_m2": {"lower grain": 1.47, "upper grain": 1.63}, "percent_of_channels_reflected": {"lower grain": 52.2, "upper grain": 57.1}, "percent_that_must_reflect_for_want_of_a_channel_at_the_same_wavevector_of_this_cell": {"lower grain": 0.0, "upper grain": 11.0}, "change_in_the_resistance_on_every_other_k_point_percent": 0.0}, "PBEsol": {"specific_resistance_fOhm_m2": 0.783, "conductance_per_fOhm_m2": 0.6973, "perfect_crystal's_ballistic_conductance_per_fOhm_m2": {"lower grain": 1.46, "upper grain": 1.62}, "percent_of_channels_reflected": {"lower grain": 52.1, "upper grain": 57.1}, "percent_that_must_reflect_for_want_of_a_channel_at_the_same_wavevector_of_this_cell": {"lower grain": 0.0, "upper grain": 11.0}, "change_in_the_resistance_on_every_other_k_point_percent": -0.2}, "LAK": {"specific_resistance_fOhm_m2": 0.786, "conductance_per_fOhm_m2": 0.6984, "perfect_crystal's_ballistic_conductance_per_fOhm_m2": {"lower grain": 1.47, "upper grain": 1.64}, "percent_of_channels_reflected": {"lower grain": 52.5, "upper grain": 57.3}, "percent_that_must_reflect_for_want_of_a_channel_at_the_same_wavevector_of_this_cell": {"lower grain": 0.0, "upper grain": 11.0}, "change_in_the_resistance_on_every_other_k_point_percent": 0.2}}, "its_range_across_methods_as_percent_of_their_mean": 0.8, "resistivity_that_one_such_boundary_across_a_line_every_10_nm_would_add_uOhm_cm": {"r²SCAN": 7.8, "PBEsol": 7.83, "LAK": 7.86}, "resistance_over_that_of_a_wall_that_scatters_every_electron_at_random": {"r²SCAN": 1.2, "PBEsol": 1.2, "LAK": 1.2}, "copper_by_the_same_methods": {"of": "the mean of six asymmetric high-angle grain boundaries", "specific_resistance_fOhm_m2": {"r²SCAN": 0.185, "PBEsol": 0.184, "LAK": 0.19}, "this_one's_over_that": {"r²SCAN": 4.2, "PBEsol": 4.3, "LAK": 4.1}}, "another_form_of_this_boundary": {"about": "In r²SCAN, the next form, as the relaxation's mesh ranked them.", "energy_J_m2": 2.15, "specific_resistance_fOhm_m2": 0.781}, "the_boundary": {"about": "In r²SCAN, against the perfect crystal with as many atoms. An atom is disturbed if its dozen or so nearest neighbours lie, as a root mean square, over 0.26 Å from their places on either side.", "repeat's_area_A2": 133.1, "excess_volume_A3_per_A2": 0.28, "disturbed_atoms_per_nm2": 32.3, "thickness_of_their_layer_A": 6.7, "change_in_pairs_within_3.24_A_per_nm2": {"Ru–Ru": -14.3}, "shortest_distances_A": {"Ru–Ru": {"here": 2.37, "in_the_bulk": 2.64}}, "roomiest_hole's_distance_to_its_atoms_A": {"here": 2.14, "in_the_bulk": 1.89}}, "structure": {"repeat_in_the_plane_A": [[8.3278, 0.0, 0.0], [-1.7561, 15.9837, 0.0]], "lower_crystal": {"fills_the_heights_below_A": 0.0, "vectors_A": [[-8.3278, 0.0, 0.0], [1.7561, -15.9837, 0.0], [-2.1908, -3.6571, 0.2028]], "atoms_A": [["Ru", 7.56, 4.188, -0.085], ["Ru", 6.903, 2.18, 1.504]]}, "atoms_between_A": [["Ru", -0.983, 11.8, 0.071], ["Ru", 5.369, 0.533, 0.122], ["Ru", 1.43, 12.858, 0.289], ["Ru", 5.144, 8.145, 0.312], ["Ru", 2.954, 4.477, 0.508], ["Ru", -0.766, 9.201, 0.51], ["Ru", 0.761, 0.822, 0.697], ["Ru", 5.359, 5.543, 0.757], ["Ru", 5.148, 13.159, 0.891], ["Ru", 3.169, 1.885, 0.936], ["Ru", 2.968, 9.495, 1.059], ["Ru", -0.769, 14.212, 1.118], ["Ru", 0.765, 5.824, 1.285], ["Ru", 5.365, 10.563, 1.337], ["Ru", 6.889, 2.182, 1.53], ["Ru", 3.175, 6.898, 1.564], ["Ru", 2.956, 14.518, 1.695], ["Ru", 0.985, 3.232, 1.749], ["Ru", 0.79, 10.851, 1.861], ["Ru", 5.358, 15.571, 1.96], ["Ru", 6.893, 7.181, 2.127], ["Ru", 3.184, 11.925, 2.13], ["Ru", 1.012, 8.244, 2.296], ["Ru", 4.691, 3.539, 2.344], ["Ru", 0.766, 15.871, 2.509], ["Ru", 7.097, 4.581, 2.582], ["Ru", 6.896, 12.21, 2.715], ["Ru", 4.917, 0.95, 2.776], ["Ru", 1.003, 13.272, 2.918], ["Ru", 4.715, 8.539, 2.96], ["Ru", 7.145, 9.596, 3.098], ["Ru", 2.517, 4.905, 3.167], ["Ru", 0.301, 1.229, 3.355], ["Ru", 4.909, 5.947, 3.42], ["Ru", 4.702, 13.561, 3.561], ["Ru", 2.732, 2.297, 3.587], ["Ru", 2.571, 9.896, 3.688], ["Ru", -1.205, 14.612, 3.732], ["Ru", 0.34, 6.232, 3.869], ["Ru", 4.928, 10.966, 3.987], ["Ru", 6.418, 2.583, 4.205], ["Ru", 2.774, 7.311, 4.271], ["Ru", 0.523, 3.62, 4.353], ["Ru", 2.534, 14.926, 4.358], ["Ru", 0.38, 11.272, 4.458], ["Ru", 6.648, -0.003, 4.603], ["Ru", 6.471, 7.574, 4.735], ["Ru", 2.776, 12.354, 4.807], ["Ru", 0.559, 8.666, 4.825], ["Ru", 4.265, 3.956, 5.068], ["Ru", 2.078, 0.285, 5.148], ["Ru", 6.662, 5.012, 5.17], ["Ru", 6.462, 12.596, 5.328], ["Ru", 4.486, 1.376, 5.491], ["Ru", 0.54, 13.663, 5.521], ["Ru", 6.725, 10.05, 5.61], ["Ru", 4.346, 8.922, 5.735], ["Ru", 2.093, 5.284, 5.794], ["Ru", 8.138, 1.571, 5.995], ["Ru", 2.17, 10.335, 6.147], ["Ru", 2.172, 2.676, 6.192], ["Ru", 4.625, 6.394, 6.234], ["Ru", -1.653, 14.999, 6.294], ["Ru", 4.279, 13.964, 6.311], ["Ru", -0.009, 6.679, 6.34], ["Ru", -0.018, 3.982, 6.851], ["Ru", 4.528, 11.389, 6.881], ["Ru", 2.039, 15.34, 6.883], ["Ru", 5.909, 3.062, 6.956], ["Ru", -0.123, 11.634, 7.007], ["Ru", 2.368, 7.556, 7.146], ["Ru", 0.324, 9.117, 7.308], ["Ru", 6.127, 0.454, 7.533], ["Ru", 2.265, 12.566, 7.624], ["Ru", 3.543, 4.331, 7.65], ["Ru", 1.508, 0.632, 7.74], ["Ru", 6.272, 9.774, 7.94], ["Ru", 0.057, 14.019, 8.009], ["Ru", 6.865, 7.234, 8.127], ["Ru", 3.914, 1.705, 8.184], ["Ru", 0.842, 5.559, 8.486], ["Ru", 2.64, 9.905, 8.489], ["Ru", 5.934, 14.746, 8.623], ["Ru", 4.502, 8.008, 8.666], ["Ru", 1.469, 2.983, 8.72], ["Ru", 6.541, 12.216, 8.871], ["Ru", 5.326, 5.45, 8.94], ["Ru", 2.225, 14.869, 9.25], ["Ru", 7.327, 3.759, 9.305], ["Ru", 0.216, 10.541, 9.342], ["Ru", 0.96, 7.967, 9.466], ["Ru", 4.136, 13.003, 9.49], ["Ru", 7.95, 1.186, 9.585], ["Ru", 2.934, 6.176, 9.733], ["Ru", 4.79, 10.427, 9.874], ["Ru", 3.51, 3.657, 10.08], ["Ru", -0.181, 15.48, 10.087], ["Ru", 0.506, 12.95, 10.256], ["Ru", 6.855, 8.723, 10.27], ["Ru", 5.518, 1.952, 10.274], ["Ru", 7.52, 6.163, 10.429], ["Ru", 4.406, 15.388, 10.627], ["Ru", 2.428, 11.227, 10.666], ["Ru", 3.094, 8.62, 10.847], ["Ru", 1.143, 4.451, 10.85], ["Ru", 6.415, 13.703, 11.031], ["Ru", 1.79, 1.915, 11.058], ["Ru", 5.092, 6.919, 11.169], ["Ru", 7.025, 11.165, 11.288], ["Ru", 5.761, 4.355, 11.396], ["Ru", 3.772, 0.208, 11.442], ["Ru", 2.666, 13.613, 11.65], ["Ru", 0.693, 9.404, 11.672], ["Ru", 7.713, 2.664, 11.781], ["Ru", 1.37, 6.851, 11.876], ["Ru", 4.632, 11.929, 12.01], ["Ru", 0.024, 0.14, 12.052], ["Ru", 3.347, 5.151, 12.225], ["Ru", 5.293, 9.349, 12.254], ["Ru", 4.008, 2.593, 12.444], ["Ru", 0.262, 14.379, 12.453], ["Ru", 7.278, 7.609, 12.643], ["Ru", 0.899, 11.827, 12.715], ["Ru", 5.959, 0.903, 12.799], ["Ru", -0.405, 5.068, 12.882], ["Ru", 2.884, 10.124, 13.032], ["Ru", 4.858, 14.338, 13.051], ["Ru", 1.583, 3.349, 13.248], ["Ru", 3.554, 7.566, 13.271], ["Ru", 6.825, 12.597, 13.467], ["Ru", 2.229, 0.809, 13.5], ["Ru", 5.521, 5.84, 13.624], ["Ru", -0.848, 10.04, 13.703], ["Ru", 2.446, 15.089, 13.827], ["Ru", 6.182, 3.297, 13.865], ["Ru", 1.139, 8.317, 14.067], ["Ru", 3.112, 12.538, 14.085], ["Ru", -0.178, 1.574, 14.254], ["Ru", 1.802, 5.762, 14.288], ["Ru", 5.079, 10.802, 14.454], ["Ru", -1.285, 15.015, 14.497], ["Ru", 3.772, 4.049, 14.653], ["Ru", 5.738, 8.251, 14.702], ["Ru", 0.7, 13.292, 14.877], ["Ru", 4.429, 1.508, 14.896], ["Ru", -0.61, 6.527, 15.074], ["Ru", 1.364, 10.729, 15.107], ["Ru", 4.641, 15.771, 15.26], ["Ru", 0.047, 3.986, 15.305], ["Ru", 3.335, 9.008, 15.481], ["Ru", 5.295, 13.22, 15.511], ["Ru", 2.02, 2.269, 15.679], ["Ru", 3.992, 6.46, 15.701], ["Ru", -1.052, 11.497, 15.879], ["Ru", 0.924, 15.705, 15.91], ["Ru", 5.963, 4.743, 16.077], ["Ru", -0.389, 8.942, 16.122], ["Ru", 2.895, 13.978, 16.289], ["Ru", 6.617, 2.202, 16.314]], "upper_crystal": {"fills_the_heights_above_A": 16.402, "vectors_A": [[-8.3278, 0.0, 0.0], [1.7561, -15.9837, 0.0], [-1.3134, -6.7512, 0.2027]], "atoms_A": [["Ru", 6.622, 2.196, 16.318], ["Ru", 5.963, 4.744, 16.081]]}}, "run_times": ["r²SCAN relaxation of the bulk, in our DFT code (2 atoms): 11 s on 16 vCPUs (AMD EPYC).", "r²SCAN relaxation of the two strained crystals, in our DFT code (2 atoms): 21 s on one H100.", "search for the boundary's low forms, on the learned potentials NEP89, PET-MAD-XS and PET-MAD, 3 runs: 2,507 to 2,609 s each on 32 vCPUs (AMD EPYC).", "r²SCAN relaxation of a form of the boundary, in our DFT code, 5 runs (300 to 322 atoms): 22 to 24 s each on one H100.", "r²SCAN single points of the grains' perfect crystals, in our DFT code (2 atoms): 11 s on 16 vCPUs (Intel Xeon 6975P-C).", "r²SCAN single point of the bicrystal, in our DFT code, 2 runs (318 to 322 atoms): 168 to 175 s each on one H100.", "r²SCAN single points of the grains' perfect crystals, in our DFT code (2 atoms): 15 s on one H100.", "PBEsol relaxation of the bulk, in our DFT code (2 atoms): 8 s on 16 vCPUs (AMD EPYC).", "PBEsol single point of the bicrystal, in our DFT code (318 atoms): 99 s on one H100.", "PBEsol single points of the grains' perfect crystals, in our DFT code (2 atoms): 10 s on one H100.", "RPBE relaxation of the bulk, in our DFT code (2 atoms): 9 s on 16 vCPUs (AMD EPYC).", "RPBE single point of the bicrystal, in our DFT code (318 atoms): 106 s on one H100.", "RPBE single points of the grains' perfect crystals, in our DFT code (2 atoms): 10 s on one H100.", "r²SCAN transmission in our DFT code, 2 runs (455 to 457 atoms): 686 to 697 s each on one H100.", "PBEsol transmission in our DFT code (455 atoms): 412 s on one H100.", "LAK transmission in our DFT code (455 atoms): 1,342 s on one H100."]}